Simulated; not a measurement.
{"formula": "Tl2(IO3)3", "space_group": "P-1", "property": "point defect", "of": {"defect": "F on O's site", "site": ["O", "2i", 0.3219, 0.8375, 0.326]}, "method": {"name": "r²SCAN supercell at one k-point, searched from several starting structures in PBEsol, corrected for its size, and set against HSE06's band edges", "program": "VASP 6.6.1, with our DFT code for the band edges and the permittivity, and pydefect 0.10.1 for the correction"}, "notes": ["Only the nearest neighbours are listed, so longer bonds may be left out. In such a compound of Tl, HSE06's gap may be too wide as well as too narrow, and the levels' depths err with it. The edges' error also passes into the formation energies of charged states, and of those with a shallow or localised carrier.", "The remaining notes are on the crystal's structure and ground state.", "The gap in r²SCAN is typically 20 to 30% too narrow, by our tests."], "caution": "Some of these results are doubtful; see the notes after them.", "structure": {"cell": {"a": 7.129, "b": 7.147, "c": 10.664, "alpha": 87.61, "beta": 72.51, "gamma": 72.22}, "sites": [["Tl", "1a", 0, 0, 0], ["Tl", "1e", 0.5, 0.5, 0], ["Tl", "2i", 0.1652, 0.0381, 0.5979], ["I", "2i", 0.034, 0.5246, 0.8108], ["I", "2i", 0.4129, 0.4474, 0.3686], ["I", "2i", 0.4463, 0.9645, 0.1926], ["O", "2i", 0.0426, 0.5487, 0.3213], ["O", "2i", 0.081, 0.2112, 0.1817], ["O", "2i", 0.1577, 0.5466, 0.0491], ["O", "2i", 0.2859, 0.1461, 0.8118], ["O", "2i", 0.3219, 0.8375, 0.326], ["O", "2i", 0.3384, 0.5608, 0.61], ["O", "2i", 0.4145, 0.1987, 0.4112], ["O", "2i", 0.4335, 0.827, 0.0536], ["O", "2i", 0.4665, 0.6195, 0.8097]], "relaxed_in": "r²SCAN", "starting_structure": "a calculated one from the Materials Project"}, "values": {"host_band_gap_eV": 2.96, "stable_charges": null, "transition_levels": [{"charges": "+1/0", "above_valence_band_eV": null, "below_conduction_band_eV": null}, {"charges": "0/-1", "above_valence_band_eV": null, "below_conduction_band_eV": null}], "formation_energy_with_fermi_level_at_valence_band_top_eV": {"+1": -0.76, "0": null, "-1": 3.48}, "formation_energy_with_fermi_level_in_mid_gap_eV": null, "growth_for_these_energies": {"chemical_potentials_from_elements_at_0_K_eV": {"F": -2.14, "O": -0.09}, "in_equilibrium_with": ["solid Tl(IO₃)₃ from the Materials Project", "solid Tl₆IO₁₂ from Alexandria", "solid TlOF from OQMD"]}, "unpaired_electrons": {"+1": 0, "0": 1, "-1": 0}}, "ground_state": {"method": "r²SCAN", "program": "our DFT code", "energy_above_hull_meV_per_atom": 0, "magnetic_order": "none"}, "notes_on_the_results": {"notes": ["Charges from +1 to −1 were calculated, in a supercell of 84 atoms whose images lie 11.5 Å apart. There, at one mean-value k-point, away from Γ, VASP relaxed twelve defect structures with PBEsol, and then, with r²SCAN, the best at each charge that the defect held. A relaxation stops, often at its first step in the second functional, once it is predicted to gain under 4 meV more in the first or 8 meV in the second, and that gain is counted. One that runs out of steps may have up to 50 meV left. The size correction (after Kumagai and Oba) uses a static permittivity of 11.2 to 18.8 by axis. Of three sites it is on the one that is lowest at a charge of +1, by 0.03 and 0.06 eV in PBEsol. Its other charges were started only there, and on another site its levels may differ. Of the nine sites that O has, only three were calculated.", "Aligned by the mean electrostatic potential, HSE06's valence-band top lies 0.41 eV below r²SCAN's, and its conduction-band bottom 0.30 eV above r²SCAN's, whose gap is 2.26 eV with the supercell's settings. These values leave out spin–orbit coupling, which hardly changes the ground state's gap. Unless it is said below, a deep level stays put while those edges move, so its depth changes by that edge's shift.", "The charges' crossing (+1/−1) lies 2.12 eV above the valence-band top.", "At a charge of +1, it has 1 I at 1.98 Å, where O had 1 I at 1.81 Å. At a charge of −1, it has 1 I at 1.98 Å, where O had 1 I at 1.81 Å, and lies 0.3 Å off the site, and 2 O atoms have moved 0.7 to 0.8 Å off their sites. At a charge of 0 the defect has the localised electron. 40% of its orbital is on one Tl, with 28% in all on four O nearby. The Tl's 6 bonds to O, of 2.21 to 2.45 Å, lengthen by between 0.11 and 0.19 Å.", "By these energies the crystal can't form from I₂ and O₂ at 1000 K and 1 bar (−1.06 eV for I and −1.10 eV for O), so the growth that needs the least of those gases is taken, whether or not it is the best.", "The following capture's numbers are only for information, and aren't settled, since the energy of one of its two charges isn't. At a charge of 0 the defect can capture a hole from the valence-band top, which frees 1.86 eV. The atoms then move, by 4.3 amu^½ Å in mass-weighted distance, and give 0.87 eV to phonons, so the emission peaks at 0.98 eV. Of that relaxation, 0.24 eV is the correction for the cell's size, mostly for the ions' polarisation beyond it. The motion and its forces are only those within the cell. By the forces that set off that motion, the phonons' mean energy is 55 meV, and so the Huang–Rhys factor is 16. That makes the band 0.52 eV wide at half its height in the cold, and 0.58 eV at 300 K. The two states' parabolas cross 0.28 eV up, which is the classical barrier to capture without light. Any error in HSE06's gap passes into these energies.", "At a charge of 0 the electron is loosely trapped. In our tests such ones came out up to 1.1 eV deeper than in HSE06, so that charge's energy and levels aren't settled. That charge may be the lowest in mid-gap, so the energy there isn't settled.", "These numbers aren't settled, and are only for information. The charges that came out stable are +1, 0 and −1. With the Fermi level at the valence-band top, the formation energy came out at 1.10 eV at a charge of 0. A localised carrier's energy is from an orbital of the distorted cell without it, and moves with its band edge from r²SCAN to HSE06. Counted from the valence-band top, the runs put the level (+1/0) at 1.86 eV and the level (0/−1) at 2.38 eV. In mid-gap the formation energy came out at 0.72 eV.", "With the Fermi level less than 0.76 eV above the valence-band top its energy is below zero, so it would form until it had pushed the Fermi level back."], "on_the_method": {"known_error": "Twenty donors' levels were 0.15 eV from measured ones on average, but the seven deeper than 0.1 eV were 0.4 off and the worst 1.4; formation energies were 0.5 eV off for Schottky and Frenkel pairs, nearly all in halides, and a like calculation of neutral oxygen vacancies was 0.8 eV off."}}, "run_times": {"this_property": ["Our DFT code, r²SCAN single point, 2 runs (28 atoms): 10 s (24 k-points) and 15 s (90 k-points) on 16 vCPUs.", "Our DFT code, HSE06 single point with band energies (28 atoms, 24 k-points, bands at 5 k-points): 4.7 min on 32 vCPUs (Intel Xeon).", "Our DFT code, r²SCAN single point with band energies (28 atoms, 48 k-points, bands at 4 k-points): 11 s on 16 vCPUs (AMD EPYC).", "Our DFT code, r²SCAN DFPT Γ-point phonons, permittivity and Born charges with their ground state (28 atoms, 32 k-points, further k-points of its own for the field's response): 96 s on 16 vCPUs (AMD EPYC).", "pydefect, finite-size charge corrections, 23 runs: 2 to 4 s each on 4 vCPUs, summing to 56 s.", "Its runs, timed or not, include those on the perfect crystal, and any on an element, but not those behind its hull of competing phases."]}}